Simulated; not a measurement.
{"series": "Responses to fields and strains: Fluorite oxides with 2 Er on cation sites and 1 anion vacancy, in a cell of 32 formula units, as a (111) film at +2% strain", "what_changes": "the host", "about": "These values are gathered from the members' own records, and the series may have further members that aren't given here. A pair of members is compared in the methods that have both. The methods disagree on it if two put it in opposite orders, each by more than any stated margin, and it's otherwise too close to tell if one is within that margin. Signs are counted likewise. A percentage is null where the mean size is within the margin. Agreement between methods doesn't show that they're right.", "quantities": [{"quantity": "the polar phase's static permittivity normal to the film", "methods_and_checks": ["DFT, for one domain at 0 K, from structures that the learned potential PET-MAD proposed. Each functional has its own relaxations. Against measurements, the static permittivity of stress-free cells in r²SCAN+rVV10 had errors of −31 to +145% (8 values) in HfO2 and its alloys and −11 to +27% (6 values) in ZrO2 and its alloys."], "members": [{"member": "Hf0.5Zr0.5O2", "r²SCAN+rVV10": 24.6, "r²SCAN": 25.5, "PBEsol": 26.1, "LDA": 24.9}, {"member": "HfO2", "r²SCAN+rVV10": 22.2, "r²SCAN": 23.1, "PBEsol": 23.7, "LDA": 22.6}, {"member": "ZrO2", "r²SCAN+rVV10": 28.1, "r²SCAN": 29.3, "PBEsol": 29.7, "LDA": 27.9}], "agreement": {"margin": 0.3, "all methods": {"on_each_member's_sign": {"agree": 3, "disagree": 0}, "on_each_pair's_order": {"agree": 3, "disagree": 0}}, "r²SCAN against r²SCAN+rVV10": {"on_each_member's_sign": {"agree": 3, "disagree": 0}, "on_each_pair's_order": {"agree": 3, "disagree": 0}, "mean_difference": 1.0, "mean_absolute_difference_as_percent_of_the_mean_size": 4.0, "mean_absolute_difference_in_changes_between_members_as_percent_of_their_mean_size": 5.1}, "PBEsol against r²SCAN+rVV10": {"on_each_member's_sign": {"agree": 3, "disagree": 0}, "on_each_pair's_order": {"agree": 3, "disagree": 0}, "mean_difference": 1.53, "mean_absolute_difference_as_percent_of_the_mean_size": 6.1, "mean_absolute_difference_in_changes_between_members_as_percent_of_their_mean_size": 1.7}, "LDA against r²SCAN+rVV10": {"on_each_member's_sign": {"agree": 3, "disagree": 0}, "on_each_pair's_order": {"agree": 3, "disagree": 0}, "mean_difference": 0.167, "mean_absolute_difference_as_percent_of_the_mean_size": 1.2, "mean_absolute_difference_in_changes_between_members_as_percent_of_their_mean_size": 10.2}}}, {"quantity": "the polar phase's e33, in C/m²", "methods_and_checks": ["DFT, for one domain at 0 K, from structures that the learned potential PET-MAD proposed. Each functional has its own relaxations. Signs are for an axis along the polarisation, as counted from the fluorite structure. This quantity wasn't checked against measurements in HfO2 or ZrO2."], "members": [{"member": "Hf0.5Zr0.5O2", "r²SCAN+rVV10": -1.3, "r²SCAN": -1.3, "PBEsol": -1.21, "LDA": -1.22}, {"member": "HfO2", "r²SCAN+rVV10": -1.35, "r²SCAN": -1.47, "PBEsol": -1.28, "LDA": -1.2}, {"member": "ZrO2", "r²SCAN+rVV10": -1.39, "r²SCAN": -1.39, "PBEsol": -1.28, "LDA": -1.28}], "agreement": {"margin": 0.015, "all methods": {"on_each_member's_sign": {"agree": 3, "disagree": 0}, "on_each_pair's_order": {"agree": 1, "disagree": 2}}, "r²SCAN against r²SCAN+rVV10": {"on_each_member's_sign": {"agree": 3, "disagree": 0}, "on_each_pair's_order": {"agree": 2, "disagree": 1}, "mean_difference": -0.04, "mean_absolute_difference_as_percent_of_the_mean_size": 3.0, "mean_absolute_difference_in_changes_between_members_as_percent_of_their_mean_size": 133.3}, "PBEsol against r²SCAN+rVV10": {"on_each_member's_sign": {"agree": 3, "disagree": 0}, "on_each_pair's_order": {"agree": 2, "disagree": 0, "too_close_to_tell": 1}, "mean_difference": 0.09, "mean_absolute_difference_as_percent_of_the_mean_size": 6.7, "mean_absolute_difference_in_changes_between_members_as_percent_of_their_mean_size": 44.4}, "LDA against r²SCAN+rVV10": {"on_each_member's_sign": {"agree": 3, "disagree": 0}, "on_each_pair's_order": {"agree": 2, "disagree": 1}, "mean_difference": 0.113, "mean_absolute_difference_as_percent_of_the_mean_size": 8.4, "mean_absolute_difference_in_changes_between_members_as_percent_of_their_mean_size": 77.8}}}, {"quantity": "the polar phase's d33 with its plane clamped, in pm/V", "methods_and_checks": ["DFT, for one domain at 0 K, from structures that the learned potential PET-MAD proposed. Each functional has its own relaxations. Signs are for an axis along the polarisation, as counted from the fluorite structure. This quantity wasn't checked against measurements in HfO2 or ZrO2."], "members": [{"member": "Hf0.5Zr0.5O2", "r²SCAN+rVV10": 0.2, "r²SCAN": 0.18, "PBEsol": 0.66, "LDA": 1.17}, {"member": "HfO2", "r²SCAN+rVV10": -0.06, "r²SCAN": -0.24, "PBEsol": 0.29, "LDA": 0.76}, {"member": "ZrO2", "r²SCAN+rVV10": 1.15, "r²SCAN": 1.24, "PBEsol": 1.75, "LDA": 2.05}], "agreement": {"margin": 0.05, "all methods": {"on_each_member's_sign": {"agree": 2, "disagree": 1}, "on_each_pair's_order": {"agree": 3, "disagree": 0}}, "r²SCAN against r²SCAN+rVV10": {"on_each_member's_sign": {"agree": 3, "disagree": 0}, "on_each_pair's_order": {"agree": 3, "disagree": 0}, "mean_difference": -0.0367, "mean_absolute_difference_as_percent_of_the_mean_size": 20.6, "mean_absolute_difference_in_changes_between_members_as_percent_of_their_mean_size": 22.3}, "PBEsol against r²SCAN+rVV10": {"on_each_member's_sign": {"agree": 2, "disagree": 1}, "on_each_pair's_order": {"agree": 3, "disagree": 0}, "mean_difference": 0.47, "mean_absolute_difference_as_percent_of_the_mean_size": 100.0, "mean_absolute_difference_in_changes_between_members_as_percent_of_their_mean_size": 20.7}, "LDA against r²SCAN+rVV10": {"on_each_member's_sign": {"agree": 2, "disagree": 1}, "on_each_pair's_order": {"agree": 3, "disagree": 0}, "mean_difference": 0.897, "mean_absolute_difference_as_percent_of_the_mean_size": 190.8, "mean_absolute_difference_in_changes_between_members_as_percent_of_their_mean_size": 12.4}}}, {"quantity": "the tetragonal phase's static permittivity normal to the film, with its fourfold axis at about 55° to the film's normal", "methods_and_checks": ["DFT, for one domain at 0 K, from structures that the learned potential PET-MAD proposed. Each functional has its own relaxations. Against measurements, the static permittivity of stress-free cells in r²SCAN+rVV10 had errors of −31 to +145% (8 values) in HfO2 and its alloys and −11 to +27% (6 values) in ZrO2 and its alloys."], "members": [{"member": "Hf0.5Zr0.5O2", "note": "In every method the tetragonal cell has distorted with the cell's own period, and only 30 to 50% of the Hf and Zr that could have eight bonds keep them. That can halve its permittivity.", "r²SCAN+rVV10": 26.4, "r²SCAN": 29.6, "PBEsol": 28.3, "LDA": 25.2}, {"member": "HfO2", "note": "In every method the tetragonal cell has distorted with the cell's own period, and only 23 to 30% of the Hf and Zr that could have eight bonds keep them. That can halve its permittivity.", "r²SCAN+rVV10": 24.0, "r²SCAN": 25.2, "PBEsol": 25.1, "LDA": 23.4}, {"member": "ZrO2", "note": "In every method the tetragonal cell has distorted with the cell's own period, and only 50 to 57% of the Hf and Zr that could have eight bonds keep them. That can halve its permittivity.", "r²SCAN+rVV10": 27.2, "r²SCAN": 28.3, "PBEsol": 28.5, "LDA": 26.3}], "agreement": {"margin": 0.3, "all methods": {"on_each_member's_sign": {"agree": 3, "disagree": 0}, "on_each_pair's_order": {"agree": 2, "disagree": 1}}, "r²SCAN against r²SCAN+rVV10": {"on_each_member's_sign": {"agree": 3, "disagree": 0}, "on_each_pair's_order": {"agree": 2, "disagree": 1}, "mean_difference": 1.83, "mean_absolute_difference_as_percent_of_the_mean_size": 7.1, "mean_absolute_difference_in_changes_between_members_as_percent_of_their_mean_size": 65.6}, "PBEsol against r²SCAN+rVV10": {"on_each_member's_sign": {"agree": 3, "disagree": 0}, "on_each_pair's_order": {"agree": 2, "disagree": 0, "too_close_to_tell": 1}, "mean_difference": 1.43, "mean_absolute_difference_as_percent_of_the_mean_size": 5.5, "mean_absolute_difference_in_changes_between_members_as_percent_of_their_mean_size": 25.0}, "LDA against r²SCAN+rVV10": {"on_each_member's_sign": {"agree": 3, "disagree": 0}, "on_each_pair's_order": {"agree": 3, "disagree": 0}, "mean_difference": -0.9, "mean_absolute_difference_as_percent_of_the_mean_size": 3.5, "mean_absolute_difference_in_changes_between_members_as_percent_of_their_mean_size": 18.7}}}, {"quantity": "the monoclinic phase's static permittivity normal to the film, with its long axis (when stress-free) at about 55° to the film's normal, its twofold axis at about 55° to the film's normal and the normal within its obtuse angle", "methods_and_checks": ["DFT, for one domain at 0 K, from structures that the learned potential PET-MAD proposed. Each functional has its own relaxations. Against measurements, the static permittivity of stress-free cells in r²SCAN+rVV10 had errors of −31 to +145% (8 values) in HfO2 and its alloys and −11 to +27% (6 values) in ZrO2 and its alloys."], "members": [{"member": "Hf0.5Zr0.5O2", "r²SCAN+rVV10": 19.7, "r²SCAN": 20.1, "PBEsol": 20.5, "LDA": 19.5}, {"member": "HfO2", "r²SCAN+rVV10": 18.6, "r²SCAN": 18.9, "PBEsol": 19.4, "LDA": 18.6}, {"member": "ZrO2", "r²SCAN+rVV10": 21.3, "r²SCAN": 21.6, "PBEsol": 22.0, "LDA": 20.7}], "agreement": {"margin": 0.2, "all methods": {"on_each_member's_sign": {"agree": 3, "disagree": 0}, "on_each_pair's_order": {"agree": 3, "disagree": 0}}, "r²SCAN against r²SCAN+rVV10": {"on_each_member's_sign": {"agree": 3, "disagree": 0}, "on_each_pair's_order": {"agree": 3, "disagree": 0}, "mean_difference": 0.333, "mean_absolute_difference_as_percent_of_the_mean_size": 1.7, "mean_absolute_difference_in_changes_between_members_as_percent_of_their_mean_size": 3.7}, "PBEsol against r²SCAN+rVV10": {"on_each_member's_sign": {"agree": 3, "disagree": 0}, "on_each_pair's_order": {"agree": 3, "disagree": 0}, "mean_difference": 0.767, "mean_absolute_difference_as_percent_of_the_mean_size": 3.9, "mean_absolute_difference_in_changes_between_members_as_percent_of_their_mean_size": 3.7}, "LDA against r²SCAN+rVV10": {"on_each_member's_sign": {"agree": 3, "disagree": 0}, "on_each_pair's_order": {"agree": 3, "disagree": 0}, "mean_difference": -0.267, "mean_absolute_difference_as_percent_of_the_mean_size": 1.3, "mean_absolute_difference_in_changes_between_members_as_percent_of_their_mean_size": 22.2}}}]}